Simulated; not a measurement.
{"formula": "YNiSi3", "space_group": "Cmmm", "property": "the elastic constants, and the bulk, shear and Young's moduli, in a hybrid", "method": {"name": "small strains in a hybrid, starting from the crystal as relaxed in r²SCANh", "program": "dft", "run_in": "r²SCANh", "as_run": ["The DFT code strained the relaxed crystal in r²SCANh. Its stresses are corrected for a coarse k-mesh by runs of r²SCAN. r²SCAN has next to no gap there, so a second coarse mesh checks that correction. With unscreened exchange a metal's shear constants may be further off."], "in_general": "The crystal is strained slightly along each independent direction, in the hybrid that relaxed it and its own magnetic order. Each cell's atoms are relaxed on a coarse k-mesh, and r²SCAN's change of stress on a fine one corrects for that, except in a magnetic or correlated insulator, or where a strain nearly closes r²SCAN's gap. The moduli are Hill's means at 0 K. The DFT code relaxes the crystal and each strained cell's atoms, and gives the stresses. Our own scripts combine them and fit the constants.", "caveats": ["Those differ slightly, which adds to the error of any difference between the runs, and can by itself fail a check."]}, "caution": "Some of these results are doubtful; see the notes after them.", "values": {"bulk_modulus_in_GPa": 132, "shear_modulus_in_GPa": 98, "Young's_modulus_in_GPa": 236}, "structure": {"cell": {"a": 3.916, "b": 20.892, "c": 3.946}, "sites": [["Y", "4i", 0, 0.1687, 0], ["Ni", "4j", 0, 0.3904, 0.5], ["Si", "4i", 0, 0.4438, 0], ["Si", "4j", 0, 0.0563, 0.5], ["Si", "4j", 0, 0.2823, 0.5]], "relaxed_in": "r²SCANh", "starting_structure": "a calculated one from the Materials Project"}, "notes_on_the_results": {"notes": ["The DFT code strained the relaxed crystal in r²SCANh. Its stresses are corrected for a coarse k-mesh by runs of r²SCAN. r²SCAN has next to no gap there, so a second coarse mesh checks that correction. With unscreened exchange a metal's shear constants may be further off.", "Elastic constants in GPa (atoms relaxed under strains of about 2%, x along a and y in the plane of a and b): C₁₁ = 262, C₁₂ = 74.1, C₁₃ = 51.8, C₂₂ = 329, C₂₃ = 64.0, C₃₃ = 231, C₄₄ = 94.5, C₅₅ = 83.2, C₆₆ = 106.", "A polycrystal, by Hill's mean: bulk modulus 132 GPa, shear modulus 98.2 GPa, Young's modulus 236 GPa, Poisson's ratio 0.20.", "A strain moves atoms by up to 0.08 Å, so a constant may depend on the strain's size.", "With 216 k-points on the coarse mesh in place of 100, the bulk and shear moduli are 132 and 98.5 GPa, and single strains' stiffnesses move by up to 3%.", "Held at r²SCANh's lattice and not its own, and with its atoms relaxed, r²SCAN gives a bulk modulus of 132 GPa and a shear modulus of 95.6 GPa."], "on_the_method": {"caveats": ["With 216 k-points on the coarse mesh in place of 100, the bulk and shear moduli are 132 and 98.5 GPa, and single strains' stiffnesses move by up to 3%."]}}, "run_times": {"this_calculation": ["r²SCAN relaxation in a fixed cell for the elastic constants, 7 runs (10 atoms, 15×15×15 k-mesh): from 95 s (5 steps) to 4.2 min (7 steps) on 16 vCPUs (AMD EPYC), summing to 20 min.", "r²SCANh relaxation in a fixed cell for the elastic constants, 6 runs (10 atoms, 100 k-points): from 3.1 min (5 steps) to 11 min (6 steps) on 16 vCPUs (AMD EPYC), summing to 30 min.", "r²SCAN single point for the elastic constants, 12 runs (10 atoms): from 8 s (100 k-points) to 13 s (216 k-points) on 4 vCPUs (Intel Xeon), summing to 2.1 min.", "r²SCAN single point for the elastic constants, 6 runs (10 atoms, 15×15×15 k-mesh): 25 to 40 s each on 16 vCPUs (AMD EPYC), summing to 3.2 min.", "r²SCANh single point for the elastic constants, 6 runs (10 atoms, 216 k-points): 1.8 to 6.2 min each on 16 vCPUs, summing to 20 min.", "Together these used 20 vCPU-hours."]}}